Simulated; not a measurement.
{"formula": "Sc2Co", "space_group": "I4/mmm", "property": "relaxed structure and formation energy", "method": {"name": "r²SCAN", "program": "dft", "known_error": "On magnetic metals in our tests, it missed measured formation enthalpies by 0.08 eV per atom and volumes by 2% on average. Its competing phases and elements may have used any of our builds. Put on one zero, their energies agreed within 0.13 meV per atom in nine of ten, but about one magnetic run in fifty ended in another state."}, "notes": ["A learned potential took the relaxation's first steps, and DFT finished it. No distortion of lower symmetry was looked for, except any that an order of spins or orbitals brings, so the crystal may be unstable against one.", "The hull is built from a list of measured and predicted phases of these elements, in the same method. Most of those were relaxed by a learned potential and then loosely by DFT, which in a few left the potential's cell as it was.", "In our tests the cohesive energies of 22 transition metals missed by 0.4 eV per atom on average, and a compound carries its elements' errors in proportion.", "The states at the Fermi level are averaged over about 0.1 eV.", "The formation energy is relative to hcp Sc (ferromagnetic in r²SCAN, unlike the real metal; the moments lower that metal by about 40 meV per Sc atom) and ferromagnetic fcc Co (lower in r²SCAN than its usual form).", "r²SCAN puts the magnetic metals Cr, Fe and Co too low in energy beside many of their compounds, so one that has been made can seem unstable, most of all where that element is among its competing phases. In our tests, the formation energies of CoSb, Co₂P, Zr₂Co, HfCo₂, FeGe, FeSi and Cr₃Si lay about 0.1 to 0.2 eV per atom above measured ones, but those of Pt's alloys with Cr or Fe (CrPt₃, FePt, FePt₃ and Fe₃Pt) lay about as far below.", "r²SCAN can give a metal moments that are too large, or that the real one lacks, and can choose the wrong order."], "structure": {"cell": {"a": 3.186, "c": 11.303}, "sites": [["Sc", "4e", 0, 0, 0.3661], ["Co", "2a", 0, 0, 0]], "relaxed_in": "r²SCAN", "before_relaxation": {"source": "a calculated one from the Alexandria database", "space_group": "I4/mmm", "cell": {"a": 3.137, "c": 11.566}, "sites": [["Sc", "4e", 0, 0, 0.3684], ["Co", "2a", 0, 0, 0]]}}, "values": {"formation_energy_eV_per_atom": -0.235, "energy_above_hull_meV_per_atom": 0, "cohesive_energy_eV_per_atom": 4.5, "band_gap_eV": 0.0, "states_at_fermi_level_per_eV_per_atom": 0.4, "unenhanced_sommerfeld_coefficient_mJ_per_K2_per_mol_of_atoms": 0.94, "density_g_per_cm3": 4.31, "volume_Å3_per_atom": 19.13, "magnetic_order": "ferromagnetic", "kind_of_order_is_decided_in_this_method": true, "net_moment_μB_per_formula_unit": 1.0, "dimensions_of_bonding": 3, "is_polar": false, "nearest_neighbours_Å": {"Sc–Co": 2.71}, "neighbours": {"Sc": "4 Co at 2.71 Å and 9 Sc (1 at 3.03, 4 at 3.19 and 4 at 3.46 Å)", "Co": "8 Sc at 2.71 Å [cube]"}, "shortest_distances_of_other_pairs_Å": {"Co–Co": 3.19}, "lowest_mixture_of_other_formulas": [{"formula": "ScCo", "space_group": "Pm-3m", "share_of_atoms": 0.667, "formation_energy_eV_per_atom": -0.295, "structure_is_from": "the Materials Project"}, {"formula": "Sc", "share_of_atoms": 0.333}], "energy_above_that_mixture_meV_per_atom": -38}, "measured": ["Measured on Sc2Co (I4/mcm): formation enthalpy -80.09 kJ/mol (powder, direct synthesis calorimetry).", "Measured on Sc2Co (I4/mcm): volume 19.04 Å³/atom (diffraction)."], "notes_on_the_results": {"notes": ["Another structure of this formula, a measured one (COD 1524513) in space group I4/mcm, lies 101 meV per atom above the crystal."]}, "run_times": {"relaxation_and_ground_state": ["The learned potential PET-OMat, first guess at the structure, which DFT may not use (3 atoms): 12 s on 4 vCPUs (AMD EPYC).", "r²SCAN single point, 10 runs: from 5 s (3 atoms, 800 k-points, light settings) to 37 s (12 atoms, 196 k-points, spin-polarised, light settings) on 4 vCPUs (Intel Xeon), summing to 2.7 min.", "r²SCAN single point, 2 runs (12 atoms, spin-polarised): 22 s (288 k-points, light settings) and 34 s (1,024 k-points) on 16 vCPUs (Intel Xeon).", "r²SCAN relaxation (3 atoms, 800 k-points, spin-polarised, 6 steps): 18 s on 4 vCPUs (Intel Xeon).", "r²SCAN relaxation, 6 runs (spin-polarised): from 4 s (6 atoms, 324 k-points, 5 steps) to 10 s (6 atoms, 726 k-points, 5 steps) on 16 vCPUs, summing to 46 s.", "r²SCAN single point with band energies (3 atoms, 4,096 k-points, bands at 346 k-points, spin-polarised): 6 s on 16 vCPUs (AMD EPYC).", "r²SCAN single point with band energies, 2 runs (3 atoms, 4,096 k-points, spin-polarised): 38 s (bands at 10 k-points) and 39 s (bands at 27 k-points) on 4 vCPUs (Intel Xeon).", "Together these used 47 vCPU-minutes."]}}